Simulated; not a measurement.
{"reaction": "[V(NCO)4]2 → 2 V(NCO)4", "what": "Splitting the dimer of tetrakis(isocyanato)vanadium, in the gas", "ligands": {"NCO": "isocyanato"}, "about": "Each species is calculated as one uncharged molecule in vacuum, in its lowest form found, whatever its form in a real solid, liquid or vapour. Molecules are chosen to fill series, and some have never been made.", "series": ["Splitting the dimer of M(NCO)4, in the gas", "Splitting the dimer of VZ4, in the gas"], "method": {"program": "The DFT code, in Gaussian basis sets, with all electrons and scalar relativity (X2C).", "structures": "Shapes, conformers and spins were searched with the learned potential OrbMol-v2. The lowest few of each spin were then relaxed in PBE0-D3(BJ), which also gave the harmonic vibrations. That used x2c-TZVPPall on C and H, and the energies' basis on other atoms.", "energies": "Single points on those structures, each with a search for lower electronic states, in x2c-TZVPPall (quadruple zeta from K on) with added diffuse functions, and with no counterpoise correction. Open shells are unrestricted, and so is a singlet where that lowers it. Each species has the spin that is lowest in ωB97M-V, which is the main method. ωB97M(2) is a double hybrid. Its second-order term can fail badly for a partly filled d shell, above all in the first row.", "thermal_terms": "An ideal gas at 1 bar, of rigid rotors with PBE0-D3(BJ)'s unscaled harmonic vibrations. The entropy of modes under about 100 cm⁻¹ is damped by Grimme's formula. Only one conformer counts, so entropies and free energies of floppy molecules are rough. All the methods share these terms, and the spin–orbit shift.", "charges_and_bond_orders": "Intrinsic charges and spin populations come from the DFT code's own form of intrinsic atomic orbitals, and bond orders are Wiberg–Mayer indices in similar orbitals.", "spin_orbit_coupling": "Only degenerate radicals' first-order lowering is counted, from their PBE0 orbitals, or for a free atom from the DFT code's built-in PBE atom."}, "check_against_measurements": "This reaction counts as unchecked, as the check had too few cases like it. On 20 measured enthalpies of splitting dimers (halides of Li, Na, K, Al, Ga, In, Sn and Fe, and Al2Me6), ωB97M-V is off by a mean of 5 kJ/mol (3.1%), and passes the marks that were set beforehand.", "check_of_the_search": "Of 139 random reactions that were searched again, with 2.5 times the effort and other random starts, 0 of 263 species and 2 of 32 saddles came out over 4 kJ/mol lower. The largest fall in a barrier was 41 kJ/mol (13%). The reaction enthalpies moved by a mean of 0.1 kJ/mol (0.04%). That leaves out 1 whose repeat hadn't ended.", "doubts": ["Some of these results are doubtful; see the notes after them."], "products_less_reactants": {"enthalpy_at_298_K_kJ_per_mol": {"ωB97M-V": 66.1, "PBE0-D3(BJ)": 58.5, "r²SCAN-D4": 57.5, "ωB97M(2)": 84.7}, "agreement": "The 4 values agree on its sign. They span 27 kJ/mol, or 41% of ωB97M-V's.", "its_parts_kJ_per_mol": {"ωB97M-V electronic energy": 71.5, "spin–orbit shift": 0.0, "PBE0-D3(BJ) zero-point energy": -7.5, "heating to 298 K": 2.0}, "PBE0-D3(BJ)_entropy_at_298_K_J_per_mol_K": 251, "ωB97M-V_Gibbs_energy_at_1_bar_kJ_per_mol": {"298 K": -9, "500 K": -60, "700 K": -111}, "D3(BJ)_dispersion's_part_of_PBE0's_value_kJ_per_mol": 34.8}, "ceilings_on_the_rate": {"method": "A rough ceiling, as no path was searched: the equilibrium constant, times the rate at which the two products would rejoin if every collision of hard spheres 5 Å across did so, and at most kT/h. A barrier to rejoining, a change of spin or the need to line up makes the real rate lower, perhaps by powers of ten. It's the forward rate alone, in the high-pressure limit, so a small molecule at a reactor's pressure can be far slower, and a surface far faster. The rates aren't checked against measurements, and an error of 10 kJ/mol changes one 8-fold at 300 °C. The methods share their entropies, whose error can be tenfold too, and isn't in the spread.", "200 °C": "In every method it's at the cap that kT/h sets, 10^13.0 per s, so the energies don't limit it.", "300 °C": "In every method it's at the cap that kT/h sets, 10^13.1 per s, so the energies don't limit it.", "400 °C": "In every method it's at the cap that kT/h sets, 10^13.1 per s, so the energies don't limit it."}, "species": [{"species": "[V(NCO)4]2", "name": "tetrakis(isocyanato)vanadium dimer", "formula": "C8N8O8V2", "spin": "triplet", "⟨S²⟩_in_ωB97M-V": 2.017, "spins_tried": ["singlet", "triplet"], "electronic_energies_of_other_low_spins_over_this_one_kJ_per_mol": {"broken-symmetry singlet (a mixture of spins, with ⟨S²⟩ = 1.02 in ωB97M-V)": {"ωB97M-V": 0.5, "PBE0-D3(BJ)": 0.5, "r²SCAN-D4": 0.9, "ωB97M(2)": 0.3}}, "starts_relaxed": {"by the learned potential": 86, "by DFT, until clearly higher": 10}, "in_PBE0-D3(BJ)": {"bonds_to_the_centre": [{"ligand": "NCO", "count": 4, "distances_Å": {"V–N": 1.832}, "bond_order": 0.9, "relaxed_force_constant_N_per_m": 260, "ligand's_intrinsic_charge_e": -0.34}, {"ligand": "NCO", "count": 2, "distances_Å": {"V–N": 1.863}, "bond_order": 0.82, "relaxed_force_constant_N_per_m": 276, "ligand's_intrinsic_charge_e": -0.41}, {"ligand": "NCO", "count": 2, "binds": "bridging", "distances_Å": {"V–N": [1.954, 2.165]}, "sum_of_those_bonds'_orders": 0.87, "ligand's_intrinsic_charge_e": -0.36}], "angles_degrees": {"N–V–N": [75, 89, 93, 97, 118, 120, 168]}, "distance_between_the_centres_Å": 3.26, "bond_order_between_the_centres": 0.0, "centre's_charge_e": {"intrinsic": 1.45, "Bader": 2.15}, "centre's_intrinsic_spin_population": 1.03, "dipole_moment_D": 0.01, "highest_filled_level_eV": -8.19, "orbital_gap_eV": 3.36, "zero_point_energy_kJ_per_mol": 288.4, "entropy_at_298_K_J_per_mol_K": 813, "strongest_harmonic_infrared_bands_[cm⁻¹,km/mol]": [[458, 642], [543, 663], [1460, 698], [2313, 12290], [2359, 4392]], "atoms_Å": "V 0.000 0.000 0.000; O -2.450 -2.558 2.101; C -1.651 -1.851 1.646; N -0.795 -1.121 1.212; O -2.463 -1.265 -3.153; C -1.821 -0.812 -2.294; N -1.173 -0.313 -1.413; O 2.912 -1.142 -2.677; C 2.220 -0.828 -1.800; N 1.537 -0.503 -0.861; O 2.746 -0.434 2.963; C 2.012 0.173 2.317; N 1.223 0.779 1.608; V 0.786 2.682 1.678; O 3.235 5.238 -0.427; C 2.437 4.531 0.029; N 1.583 3.800 0.465; O 3.248 3.944 4.834; C 2.606 3.493 3.973; N 1.958 2.996 3.092; O -2.119 3.827 4.359; C -1.431 3.513 3.480; N -0.751 3.187 2.539; O -1.964 3.116 -1.282; C -1.229 2.509 -0.637; N -0.439 1.903 0.071"}}, {"species": "V(NCO)4", "name": "tetrakis(isocyanato)vanadium", "formula": "C4N4O4V", "spin": "doublet", "⟨S²⟩_in_ωB97M-V": 0.759, "starts_relaxed": {"by the learned potential": 32, "by DFT, until clearly higher": 1}, "in_PBE0-D3(BJ)": {"bonds_to_the_centre": [{"ligand": "NCO", "count": 4, "distances_Å": {"V–N": 1.822}, "bond_order": 0.89, "relaxed_force_constant_N_per_m": 366, "ligand's_intrinsic_charge_e": -0.37}], "angles_degrees": {"N–V–N": [106, 111]}, "centre's_charge_e": {"intrinsic": 1.47, "Bader": 2.16}, "centre's_intrinsic_spin_population": 0.95, "dipole_moment_D": 0.0, "highest_filled_level_eV": -7.59, "orbital_gap_eV": 2.91, "zero_point_energy_kJ_per_mol": 140.5, "entropy_at_298_K_J_per_mol_K": 532, "strongest_harmonic_infrared_bands_[cm⁻¹,km/mol]": [[526, 563], [560, 250], [1478, 570], [2320, 6359], [2335, 3921]], "atoms_Å": "V 0.000 0.000 0.000; O 3.275 1.764 -1.912; C 2.390 1.265 -1.349; N 1.480 0.746 -0.759; O -1.265 2.069 3.407; C -0.921 1.528 2.438; N -0.568 0.976 1.430; O -2.754 -0.063 -3.147; C -2.019 -0.057 -2.247; N -1.265 -0.053 -1.311; O 0.732 -3.771 1.654; C 0.543 -2.737 1.159; N 0.353 -1.670 0.639"}}], "notes_on_the_results": {"doubts": ["In ωB97M-V the broken-symmetry singlet (a mixture of spins, with ⟨S²⟩ = 1.02 in ωB97M-V) of [V(NCO)4]2 is only 0 kJ/mol higher, which is too little to be sure of its spin."], "remarks": ["The dimer is bridged by 2 NCO."]}, "run_times": ["search over shapes, conformers and spins, with the learned potential OrbMol-v2, 2 runs (13 to 26 atoms): 48 to 503 s each on 4 vCPUs (AMD EPYC, Intel Xeon).", "PBE0-D3(BJ) relaxations and vibrations, in the DFT code (26 atoms): 1,514 s on one H200.", "single points in four functionals, with PBE0's charges and bond orders, in the DFT code, 2 runs (26 atoms): 1,463 to 1,668 s each on 16 vCPUs (AMD EPYC).", "PBE0-D3(BJ) relaxations and vibrations, in the DFT code (13 atoms): 643 s on 8 vCPUs (AMD EPYC).", "single points in four functionals, with PBE0's charges and bond orders, in the DFT code (13 atoms): 456 s on 8 vCPUs (AMD EPYC)."]}